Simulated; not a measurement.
{"formula": "NaMnAm3Ti3O12", "space_group": "P1", "property": "magnetic ground state among collinear orders", "method": {"name": "r²SCAN+U (U = 1.7 eV on Mn and 1.4 eV on Ti)", "program": "dft", "known_error": "On oxides and halides with a U in our tests, it told rightly whether a magnet has a net moment or is an antiferromagnet in 158 of 184, missed measured ordered moments by 0.3 μB on average, and gave an order to 10 of 11 that really have none."}, "notes": ["The moments are spins alone, and a site's is that within a sphere whose radius is about 0.4 of its atom's shortest bond.", "A label such as Am1 counts that element's sites, in the structure's order.", "The values with spin–orbit coupling rest on a further run, with no atom moved and the spins started along c. All the others leave it out.", "One compound that might be among its lowest competing phases, Na₅Mn₆Am₁₁Ti₁₀O₄₈ (structure by analogy, space group P1, with 80 atoms in its primitive cell), went uncalculated, so the energy above the hull may be too low.", "Nearly all the compounds of Am from which the hull is built are copies of like elements' compounds, so a missing competing phase is likelier than usual.", "A partly filled 5f shell has several states in r²SCAN, and a calculation can end in one that is up to 0.1 eV per atom above the lowest, with another gap and another ranking of the magnetic orders. In our tests against measurement, r²SCAN bound trivalent americium too weakly, by about 0.8 eV for each Am atom, and tetravalent by 0.4. So it can make americium divalent where it really isn't.", "The moments on americium are the spins alone, without the orbital moment. In trivalent americium, the usual kind, the orbital moment cancels the spin, so americium may really have no moment.", "r²SCAN puts the filled 5f levels of americium too high and the empty ones too low, so the real gap may be much wider than r²SCAN's, as it was by 1.5 to 2 eV in our tests of three dioxides."], "caution": "Some of these results are doubtful; see the notes after them.", "values": {"magnetic_order": "antiferromagnetic", "kind_of_order_is_decided_in_this_method": true, "net_moment_μB_per_formula_unit": 0.0, "site_moments_μB": {"Mn": [4.04, -4.04], "Am1": [5.36, -5.36], "Am2": [5.38, -5.38], "Am3": [5.4, -5.4], "O2": [0.04, -0.04], "O7": [0.04, -0.04], "O11": [0.04, -0.04]}, "with_spin_orbit": {"sizes_of_spin_moments_μB": {"Mn": 4.05, "Am": 5.19}}, "without_it_on_the_same_k_points": {"sizes_of_spin_moments_μB": {"Mn": 4.04, "Am": 5.38}}, "list_of_orders": [{"order": "the ground state's order (spins opposed in all of the Am3–Mn pairs at 3.16 Å, all of the Am2–Mn pairs at 3.20 Å, all of the Am1–Mn pairs at 3.36 Å, none of the Am3–Mn pairs at 3.55 Å, all of the Am2–Am3 pairs at 4.02 Å, none of the Am1–Am3 pairs at 5.22 Å, none at 5.24 Å and none at 5.33 Å)", "energy_meV_per_magnetic_atom": -14.6}, {"order": "spins opposed in all of the Am3–Mn pairs at 3.16 Å, all of the Am2–Mn pairs at 3.20 Å, all of the Am1–Mn pairs at 3.36 Å, none of the Am3–Mn pairs at 3.55 Å, none of the Am2–Am3 pairs at 4.02 Å, none of the Am1–Am3 pairs at 5.22 Å, none at 5.24 Å and all at 5.33 Å", "energy_meV_per_magnetic_atom": -14.1}, {"order": "Am opposed to Mn (spins opposed in all of the Am3–Mn pairs at 3.16 Å, all of the Am2–Mn pairs at 3.20 Å, all of the Am1–Mn pairs at 3.36 Å, all of the Am3–Mn pairs at 3.55 Å, none of the Am2–Am3 pairs at 4.02 Å, none of the Am1–Am3 pairs at 5.22 Å, none at 5.24 Å and none at 5.33 Å)", "energy_meV_per_magnetic_atom": -11.9}, {"order": "spins opposed in none of the Am3–Mn pairs at 3.16 Å, all of the Am2–Mn pairs at 3.20 Å, all of the Am1–Mn pairs at 3.36 Å, all of the Am3–Mn pairs at 3.55 Å, none of the Am2–Am3 pairs at 4.02 Å, all of the Am1–Am3 pairs at 5.22 Å, all at 5.24 Å and all at 5.33 Å", "energy_meV_per_magnetic_atom": -6.8}, {"order": "parallel spins", "energy_meV_per_magnetic_atom": 0}]}, "structure": {"cell": {"a": 5.431, "b": 5.574, "c": 7.819, "alpha": 89.86, "beta": 90.22, "gamma": 90.11}, "sites": [["Na", "1a", 0.009, 0.0072, 0.0062], ["Mn", "1a", 0.5071, 0.9845, 0.2437], ["Am", "1a", 0.007, 0.9356, 0.4932], ["Am", "1a", 0.4945, 0.4334, 0.4948], ["Am", "1a", 0.5101, 0.5323, 0.0051], ["Ti", "1a", 0.0075, 0.4691, 0.7506], ["Ti", "1a", 0.003, 0.4775, 0.2402], ["Ti", "1a", 0.5178, 0.9787, 0.7583], ["O", "1a", 0.0788, 0.4517, 0.9961], ["O", "1a", 0.1914, 0.1957, 0.3058], ["O", "1a", 0.2053, 0.1934, 0.7006], ["O", "1a", 0.2974, 0.6826, 0.713], ["O", "1a", 0.3071, 0.6603, 0.285], ["O", "1a", 0.4322, 0.959, 0.9851], ["O", "1a", 0.5861, 0.0033, 0.512], ["O", "1a", 0.6941, 0.2939, 0.7804], ["O", "1a", 0.6946, 0.3123, 0.2193], ["O", "1a", 0.7972, 0.775, 0.7851], ["O", "1a", 0.8296, 0.7732, 0.2214], ["O", "1a", 0.9295, 0.5026, 0.5059]], "relaxed_in": "r²SCAN+U (U = 1.7 eV on Mn and 1.4 eV on Ti)", "starting_structure": "a guess, made by putting other elements into another crystal's structure, with its cell estimated from like compounds, by learned potentials and a fit to DFT's volumes"}, "ground_state": {"method": "r²SCAN+U", "program": "dft", "energy_above_hull_meV_per_atom": 26}, "notes_on_the_results": {"notes": ["By their coarse meshes of k-points, the list's energies can be several meV off.", "Spins are opposed in all of the Am3–Mn pairs at 3.14 Å and in all of the Am2–Mn pairs at 3.19 Å. The spins form (012) layers 1.4 to 1.8 Å apart, two up and two down. The pairs that O bridges at over 140° are Am–O–Am at 5.18 to 5.33 Å (156 to 162°), all parallel.", "This is the lowest state found from 36 collinear starts. The list's distances and energies, per Mn or Am atom, are from rougher runs with fewer k-points, on the structure relaxed from parallel spins. With the two compared states relaxed and with the full k-points, this state lies 15.5 meV per Mn or Am atom below parallel spins. The list leaves out further states, from −9.8 up.", "The electrons with a U may settle in several states, and this is the lowest that a search found in this cell.", "The ground state's band edges weren't searched for again with spin–orbit coupling, so its gap with that may be too wide."]}}